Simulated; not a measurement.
{"formula": "ZrFe4Ga", "space_group": "F-43m", "property": "plasma frequency and Fermi velocity", "method": {"name": "r²SCAN", "program": "The DFT code and BoltzTraP2 26.3.1", "known_error": "In our tests on 28 metals, its plasma frequencies missed the measured ones by 13% in the median and were mostly too high, most of all in the magnets Fe and FeSn, at 1.7 and 2.6 times the measured."}, "notes": ["BoltzTraP2 interpolated the bands from 104 irreducible k-points. The sums over the Fermi surface are at 300 K, without spin–orbit coupling. The plasma frequency is Drude's, unscreened. All electrons are taken to have one mean free path λ, which isn't calculated. Correlations that make electrons heavier are left out.", "These are the figures of the magnetic order that is given, and can change much with that order.", "The remaining notes are on the crystal's structure and ground state.", "r²SCAN puts the magnetic metals Cr, Fe and Co too low in energy beside many of their compounds, so one that has been made can seem unstable, most of all where that element is among its competing phases.", "r²SCAN can give a metal moments that are too large, or that the real one lacks, and can choose the wrong order."], "structure": {"cell": {"a": 6.908}, "sites": [["Zr", "4a", 0, 0, 0], ["Fe", "16e", 0.6253, 0.6253, 0.6253], ["Ga", "4c", 0.25, 0.25, 0.25]], "relaxed_in": "r²SCAN", "starting_structure": "a calculated one from the Alexandria database"}, "values": {"plasma_frequency_eV": 3.31, "rms_fermi_velocity_1e5_m_per_s": 2.43, "resistivity_times_mean_free_path_1e-16_ohm_m2": 13.0, "spin_polarisation_of_current_percent": 41}, "ground_state": {"method": "r²SCAN", "program": "dft", "energy_above_hull_meV_per_atom": 115, "magnetic_order": "ferrimagnetic"}, "notes_on_the_results": {"notes": ["The mean plasma frequency is 2.79 eV for the majority spin and 1.80 eV for the minority spin, which add in squares. In these sums the two spins have 0.30 and 0.67 states per eV and atom, with root-mean-square velocities of 3.66 and 1.59 × 10⁵ m/s. With one relaxation time, the current's spin polarisation is 41%, in favour of the majority spin."]}, "run_times": {"this_property": ["r²SCAN single point with band energies, 2 runs (6 atoms, 10×10×10 k-mesh, spin-polarised): 20 s (bands at 45 k-points) and 27 s (bands at 104 k-points) on 4 vCPUs (AMD EPYC).", "r²SCAN single point with band energies (6 atoms, 10×10×10 k-mesh, bands at 320 k-points, spin-polarised): 18 s on 16 vCPUs (AMD EPYC).", "BoltzTraP2, band interpolation and Boltzmann transport, 2 runs (6 atoms, 12 bands): 6 s (45 irreducible k-points) and 6 s (104 irreducible k-points) on 4 vCPUs (Intel Xeon).", "Together these used 8.7 vCPU-minutes."]}}